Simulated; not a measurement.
{"formula": "Ag2VI3O11", "space_group": "Pbca", "property": "a calculation that gave no result", "of": "the gap and the moments in HISS, a hybrid with two range separations", "method": {"name": "a middle-range hybrid, starting from the crystal as relaxed in r²SCAN+rVV10", "program": "The DFT code for the ground state", "in_general": "HISS has exact exchange only at middle range (Lucero et al., 2012). Spin–orbit coupling and zero-point motion are left out. Allowing for those, in our tests it usually beat HSE06 in main-group semiconductors above 1.5 eV (tetrahedral ones mostly within 0.3), copper and silver halides, and wide-gap ionic crystals, though there it stays too narrow. Narrower gaps were too wide, and transition-metal oxides' by up to 3 eV. The DFT code gives the levels and the moments, and our own scripts find the band edges among them."}, "notes": ["Its times may leave out other runs that it had begun."], "structure": {"cell": {"a": 7.051, "b": 34.616, "c": 7.718}, "sites": [["Ag", "8c", 0.0482, 0.0821, 0.2363], ["Ag", "8c", 0.0458, 0.2387, 0.7816], ["V", "8c", 0.0406, 0.5819, 0.7823], ["I", "8c", 0.19, 0.6831, 0.0537], ["I", "8c", 0.1995, 0.6492, 0.5356], ["I", "8c", 0.2477, 0.0063, 0.0188], ["O", "8c", 0.0177, 0.121, 0.8743], ["O", "8c", 0.051, 0.6887, 0.4674], ["O", "8c", 0.0535, 0.5299, 0.8982], ["O", "8c", 0.0547, 0.038, 0.9518], ["O", "8c", 0.0704, 0.1865, 0.4116], ["O", "8c", 0.0814, 0.6066, 0.9556], ["O", "8c", 0.1834, 0.69, 0.8193], ["O", "8c", 0.2001, 0.6215, 0.3343], ["O", "8c", 0.2154, 0.5314, 0.2254], ["O", "8c", 0.2288, 0.7333, 0.1075], ["O", "8c", 0.2339, 0.0748, 0.6925]], "relaxed_in": "r²SCAN+rVV10", "starting_structure": "a measured one from the Crystallography Open Database"}, "notes_on_the_results": {"notes": ["For this cell, the quick way to the hybrid's levels needs more memory than its run had here, and the other way might outlast the hours that it's given."]}, "run_times": {"this_calculation": ["The DFT code, check of an input that wasn't run, unfinished: 16 s on 32 vCPUs (AMD EPYC)."]}}